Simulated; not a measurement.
{"formula": "C7H5Cl3O", "space_group": "P2_1/c", "property": "Bader charges", "method": {"name": "r²SCAN+rVV10, with Bader's analysis of the density", "program": "our DFT code", "known_error": "In our tests on over 100 crystals, our DFT code's and VASP's mean charges of an element differed by 0.01 e in the median, and by about 0.3 e at most, in perchlorates, where our DFT code's match a calculation with all the electrons."}, "notes": ["Sites are numbered by element in the order of the structure's list, and are given only where an element's atoms differ by 0.05 e or more.", "A Bader charge is not an oxidation state: in a salt it's usually smaller, and in an alloy it also counts how the atoms share the space.", "Our own script averages the atoms' charges, and gives any maximum of the density on a bond between two like atoms of a non-metal or metalloid to those atoms.", "The remaining notes are on the crystal's structure and ground state.", "In a crystal of molecules, the gap in r²SCAN+rVV10 was typically 35 to 45% narrower than by G₀W₀ in our tests."], "structure": {"cell": {"a": 14.618, "b": 3.904, "c": 16.012, "beta": 119.75}, "sites": [["C", "4e", 0.0266, 0.193, 0.1129], ["C", "4e", 0.2099, 0.091, 0.1944], ["C", "4e", 0.2518, 0.0245, 0.2926], ["C", "4e", 0.2745, 0.2375, 0.6665], ["C", "4e", 0.3532, 0.1209, 0.3607], ["C", "4e", 0.3764, 0.1381, 0.7328], ["C", "4e", 0.4141, 0.2109, 0.8292], ["H", "4e", 0.0274, 0.2351, 0.1807], ["H", "4e", 0.0445, 0.5573, 0.4379], ["H", "4e", 0.0319, 0.0619, 0.583], ["H", "4e", 0.3835, 0.0642, 0.436], ["H", "4e", 0.4242, 0.004, 0.7091], ["O", "4e", 0.1135, 0.5235, 0.6281], ["Cl", "4e", 0.1741, 0.684, 0.83], ["Cl", "4e", 0.2262, 0.145, 0.5466], ["Cl", "4e", 0.4585, 0.5864, 0.5879]], "relaxed_in": "r²SCAN+rVV10", "starting_structure": "a measured one from the Crystallography Open Database"}, "values": {"mean_charges_e": {"C": 0.21, "H": 0.08, "O": -1.16, "Cl": -0.22}, "charges_of_unlike_sites_e": {"C1": 0.42, "C2": 0.68, "C3": 0.07, "C4": 0.08, "C5": 0.07, "C6": 0.06, "C7": 0.05, "H1": 0.04, "H2": 0.07, "H3": 0.07, "H4": 0.11, "H5": 0.11}, "mean_basin_volumes_Å3": {"C": 9.4, "H": 6.1, "O": 12.8, "Cl": 29.2}}, "ground_state": {"method": "r²SCAN+rVV10", "program": "our DFT code", "energy_above_hull_meV_per_atom": 279, "magnetic_order": "none"}, "run_times": {"this_property": ["Our DFT code, r²SCAN+rVV10 single point with Bader charges (64 atoms, 56 k-points): 28 s on 16 vCPUs (AMD EPYC)."]}}